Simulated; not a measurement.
{"formula": "MgAl2S4", "space_group": "Pnma", "property": "point defect", "of": {"defect": "Al vacancy", "site": ["Al", "4a", 0, 0, 0]}, "method": {"name": "r²SCAN supercell at one k-point, searched from several starting structures in PBEsol, corrected for its size, and set against HSE06's band edges", "program": "VASP 6.6.1, with our DFT code for the band edges and the permittivity, and pydefect 0.10.1 for the correction", "known_error": "This sort of defect wasn't checked systematically, but donors' levels deeper than 0.1 eV were 0.4 eV from measured ones on average, and anion vacancies' 0.6 eV, and localised holes were up to 0.8 eV too deep; formation energies were 0.5 eV off for Schottky and Frenkel pairs, nearly all in halides, and a like calculation of neutral oxygen vacancies was 0.8 eV off."}, "notes": ["At a charge of −1 or above, the vacancy's holes can bond the anions around it in many ways. So further starting structures brought those anions together, or moved one towards the empty site. The most promising new structures, if any, were also relaxed in r²SCAN, and count where it finds them clearly lower. A still lower one isn't ruled out.", "The remaining notes are on the crystal's structure and ground state.", "The gap in r²SCAN is typically 20 to 30% too narrow, by our tests."], "caution": "Some of these results are doubtful; see the notes after them.", "structure": {"cell": {"a": 12.549, "b": 7.234, "c": 5.925}, "sites": [["Mg", "4c", 0.2347, 0.25, 0.4979], ["Al", "4a", 0, 0, 0], ["Al", "4c", 0.4149, 0.25, 0.91], ["S", "4c", 0.0739, 0.25, 0.7711], ["S", "4c", 0.4158, 0.25, 0.2868], ["S", "8d", 0.158, 0.5048, 0.2396]], "relaxed_in": "r²SCAN", "starting_structure": "a measured one from the Crystallography Open Database"}, "values": {"host_band_gap_eV": 4.06, "stable_charges": null, "transition_levels": [{"charges": "0/-1", "above_valence_band_eV": null, "below_conduction_band_eV": null}, {"charges": "-1/-2", "above_valence_band_eV": null, "below_conduction_band_eV": null}, {"charges": "-2/-3", "above_valence_band_eV": 2.26, "below_conduction_band_eV": 1.8, "kind": "hole localised at the defect"}], "formation_energy_with_fermi_level_at_valence_band_top_eV": {"+3": 0.6, "+2": 1.16, "+1": 2.03, "0": null, "-1": 4.3, "-2": 6.18, "-3": 8.44}, "formation_energy_with_fermi_level_in_mid_gap_eV": 2.11, "growth_for_these_energies": {"favours_the_defect": "most", "chemical_potentials_from_elements_at_0_K_eV": {"Al": -3.23}, "in_equilibrium_with": ["elemental S", "solid MgS from the Materials Project"]}, "opposite_growth": {"chemical_potentials_from_elements_at_0_K_eV": {"Al": 0.0}, "in_equilibrium_with": ["elemental Al"], "adds_to_formation_energy_eV": 3.23}, "unpaired_electrons": {"-1": 0, "-2": 1, "-3": 0}, "capture_of_a_carrier": {"charge_before": -2, "captures": "electron", "zero_phonon_line_eV": 1.8, "relaxation_energy_eV": 0.49, "mean_phonon_energy_meV": 43, "huang_rhys_factor": 11.4, "classical_barrier_to_nonradiative_capture_eV": 0.87, "emission_peak_if_radiative_eV": 1.31, "emission_width_at_300_K_eV": 0.42}}, "ground_state": {"method": "r²SCAN", "program": "our DFT code", "energy_above_hull_meV_per_atom": 0, "magnetic_order": "none"}, "notes_on_the_results": {"notes": ["Charges from +3 to −3 were calculated, in a supercell of 112 atoms whose images lie 13.9 Å apart. There, at one mean-value k-point, away from Γ, VASP relaxed 55 defect structures with PBEsol, and then, with r²SCAN, the best at each charge that the defect held. A relaxation stops, often at its first step in the second functional, once it is predicted to gain under 4 meV more in the first or 8 meV in the second, and that gain is counted. One that runs out of steps may have up to 50 meV left. The size correction (after Kumagai and Oba) uses a static permittivity of 9.3 to 10.1 by axis. Of two sites it is on the one that is lowest at a charge of −3, by 0.21 eV in PBEsol. Its other charges were started only there, and on another site its levels may differ.", "Aligned by the mean electrostatic potential, HSE06's valence-band top lies 0.44 eV below r²SCAN's, and its conduction-band bottom 0.08 eV above r²SCAN's, whose gap is 3.53 eV with the supercell's settings. Unless it is said below, a deep level stays put while those edges move, so its depth changes by that edge's shift.", "The level (0/−1) isn't settled: at a charge of 0, its hole might trap itself in so polar a crystal, and no distortion that would trap it was calculated. Whatever that state's energy, the charges +1 and −1 cross 1.14 eV above the valence-band top and 2.93 eV below the conduction-band bottom, so the acceptor level is at least that deep. The level (−1/−2) isn't settled, since if the localised hole comes out too deep, it comes out too near the valence band. The crossing (−1/−3) doesn't depend on that, and lies 2.07 eV above the valence-band top. At the level (−2/−3) the hole is localised on a single S (one with 1 Al and 2 Mg neighbours). Its energy is taken from the orbital that it empties, in the distorted cell with that orbital filled, since r²SCAN would spread it out, and moves with the valence-band top from r²SCAN to HSE06.", "At a charge of −3, its 6 nearest S (at first 2.44 Å away) move by up to 0.3 Å outwards. At a charge of −1, its 6 nearest S (at first 2.44 Å away) move by up to 0.2 Å outwards and 0.3 Å inwards, and two S have formed a bond of 2.10 Å. At a charge of +1, one S atom nearby moves 2.1 Å, into the empty site, and then has 3 S at 2.20 to 2.68 Å. At a charge of +2, with one unpaired electron and 90% of the atoms' spin on two S, one S atom nearby moves 2.4 Å, into the empty site, and then has 5 S at 2.35 to 2.79 Å. At a charge of +3, one S atom nearby moves 2.7 Å, into the empty site, and then has 4 S at 2.10 to 2.54 Å. At a charge of −2 the defect has the localised hole. 76% of its orbital is on one S. The S's bond to Al, of 2.18 Å, lengthens by 0.10 Å, and its 2 bonds to Mg, of 2.41 to 2.50 Å, lengthen by 0.16 Å.", "At a charge of −2 the defect can capture an electron from the conduction-band bottom, which frees 1.80 eV. The atoms then move, by 1.8 amu^½ Å in mass-weighted distance, and give 0.49 eV to phonons, so the emission peaks at 1.31 eV. Of that relaxation, 0.14 eV is the correction for the cell's size, mostly for the ions' polarisation beyond it. The motion and its forces are only those within the cell. By the forces that set off that motion, the phonons' mean energy is 43 meV, and so the Huang–Rhys factor is 11. That makes the band 0.34 eV wide at half its height in the cold, and 0.42 eV at 300 K. The two states' parabolas cross 0.87 eV up, which is the classical barrier to capture without light. Any error in HSE06's gap passes into these energies. Stiff modes rule the phonons' mean energy, so the Huang–Rhys factor is a lower bound. In our tests in GaN, this method's emission peaks were 0.15 to 0.9 eV too low.", "These further numbers aren't settled. A state at a charge of 0 isn't counted, since this method can't put a further, loosely held hole on the same footing as the trapped first one. If it is counted, then by r²SCAN's own states, at +3, +2, +1, 0, −1, −2 and −3, without the trapped one, (+1/0) lies 1.05 eV above the valence-band top, and (0/−1) lies 1.22 eV above the valence-band top.", "With the Fermi level at the conduction-band bottom, Mg on Al's site and a distant vacancy of Mg together cost 1.4 eV less, so there this vacancy may turn into such a pair. With the Fermi level at the valence-band top, S on Al's site and a distant vacancy of S together cost 1.3 eV less, so there this vacancy may turn into such a pair. By this method a hole also traps itself in the perfect crystal, by 0.26 eV, so no more than the rest of its depth binds it to the defect. Whether a charge more positive than 0 is stable isn't known, since that turns on an energy that this method can't give.", "These numbers aren't settled, and are only for information. The charges that came out stable are +3, +2, +1, −1, −2 and −3. With the Fermi level at the valence-band top, the formation energy came out at 4.09 eV or less at a charge of 0. A bound isn't a run's energy, but that of the next charge with a weakly bound carrier added. Counted from the valence-band top, the runs put the level (+3/+2) at 0.56 eV, the level (+2/+1) at 0.87 eV, the level (+1/−1) at 1.14 eV and the level (−1/−2) at 1.87 eV.", "With the Fermi level less than 1.25 eV below the conduction-band bottom its energy is below zero, so it would form until it had pushed the Fermi level back.", "The size correction reaches 1.7 eV, so the energy at a charge of −3 is less sure. The charge −2 is stable by only 0.20 eV, which is within this method's error, so it may not be stable at all. At a charge of +1, +2 and +3 it has in effect become S on Al's site beside a vacancy of S. No barrier to that change was calculated, so a plain vacancy may persist, with other levels. Only the nearest neighbours are listed, so longer bonds may be left out. HSE06 often makes so wide a gap too narrow, by a few tenths of an eV or, in the widest, by over 2 eV, so levels may lie further from one edge or both than is given, and one just inside the true gap may be missed. The edges' error also passes into the formation energies of charged states, and of those with a shallow or localised carrier.", "The remaining notes are on the crystal's structure and ground state.", "Only estimates put some other structures of this formula higher, so one may still be lower. They rest on stored DFT results in ABINIT's r²SCAN, shifted by a fit to the scale of our DFT code's r²SCAN. Only the shift depends on structures that a learned potential relaxed."]}, "run_times": {"this_property": ["Our DFT code, r²SCAN single point (28 atoms, 16 k-points): 13 s on 4 vCPUs (AMD EPYC).", "Our DFT code, HSE06 single point with band energies (28 atoms, 18 k-points, bands at 4 k-points): 3.2 min on 16 vCPUs (AMD EPYC).", "Our DFT code, r²SCAN single point with band energies (28 atoms, 40 k-points, bands at 4 k-points): 18 s on 4 vCPUs (AMD EPYC).", "Our DFT code, r²SCAN DFPT Γ-point phonons, permittivity and Born charges with their ground state (28 atoms, 16 k-points, further k-points of its own for the field's response): 67 s on 16 vCPUs (AMD EPYC).", "pydefect, finite-size charge corrections, 70 runs: 2 to 9 s each on 4 vCPUs, summing to 2.8 min.", "Its runs, timed or not, include those on the perfect crystal, and any on an element, but not those behind its hull of competing phases."]}}